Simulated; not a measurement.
{"formula": "Nb5Cr4Mn", "space_group": "P4/mmm", "property": "magnetic ordering temperature, exchange couplings and magnons", "method": {"name": "r²SCAN linear response, with a classical Monte Carlo", "program": "The DFT code and UppASD 6.0.2"}, "notes": ["The spins are turned slightly, with all the electrons free to relax, and the energy is mapped on E = −Σ J e·e over pairs of unit vectors, so a positive J favours parallel spins.", "The Curie–Weiss temperature is much rougher than an ordering temperature, and can have the wrong sign where couplings compete.", "A coupling's neighbours are the number of such pairs that an atom of its first site has, on average.", "An element's sites are numbered as they come in the structure.", "The remaining notes are on the crystal's structure and ground state.", "r²SCAN puts the magnetic metals Cr, Fe and Co too low in energy beside many of their compounds, so one that has been made can seem unstable, most of all where that element is among its competing phases.", "r²SCAN can give a metal moments that are too large, or that the real one lacks, and can choose the wrong order."], "caution": "Some of these results are doubtful; see the notes after them.", "values": {"curie_temperature_K": 405, "mean_field_temperature_K": 569, "curie_weiss_temperature_K": 547, "model_keeps_the_order": true, "magnon_bandwidth_meV": 606, "mean_spins_with_what_they_induce_μB": {"Cr1": 0.76, "Cr2": 0.63, "Mn": 0.37}, "chief_couplings": [{"pair": "Cr2–Mn", "distance_Å": 3.08, "neighbours": 1, "J_meV": 4.0}, {"pair": "Cr1–Cr1", "distance_Å": 3.09, "neighbours": 4, "J_meV": 16.3}, {"pair": "Cr1–Cr1", "distance_Å": 3.12, "neighbours": 1, "J_meV": 14.4}, {"pair": "Cr2–Cr2", "distance_Å": 3.09, "neighbours": 4, "J_meV": 15.7}, {"pair": "Cr2–Cr2", "distance_Å": 4.37, "neighbours": 4, "J_meV": 4.5}, {"pair": "Cr2–Cr2", "distance_Å": 6.15, "neighbours": 1, "J_meV": 4.0}, {"pair": "Mn–Mn", "distance_Å": 3.09, "neighbours": 4, "J_meV": 0.8}, {"pair": "Cr1–Cr2", "distance_Å": 3.12, "neighbours": 1, "J_meV": 13.3}, {"pair": "Cr1–Cr2", "distance_Å": 4.39, "neighbours": 4, "J_meV": 3.1}]}, "structure": {"cell": {"a": 3.09, "c": 15.498}, "sites": [["Nb", "1a", 0, 0, 0], ["Nb", "2g", 0, 0, 0.2014], ["Nb", "2g", 0, 0, 0.402], ["Cr", "2h", 0.5, 0.5, 0.1005], ["Cr", "2h", 0.5, 0.5, 0.3016], ["Mn", "1d", 0.5, 0.5, 0.5]], "relaxed_in": "r²SCAN", "starting_structure": "a guess, made by putting other elements into a known structure and scaling its cell"}, "ground_state": {"method": "r²SCAN", "program": "dft", "energy_above_hull_meV_per_atom": 143, "magnetic_order": "ferromagnetic", "kind_of_order_is_decided_in_this_method": false}, "notes_on_the_results": {"notes": ["In this calculation it is a metal. The moments on Nb1 (0.40 μB), Nb2 (0.40 μB) and Nb3 (0.32 μB) count as induced, and not as spins. Induced moments are by Hirshfeld's partitioning. The spins of Mn are given the atoms' own moments, by Hirshfeld's partitioning, since the DFT code's figure for the moment that turns with each is much smaller, or of the other sign. The magnons depend on that choice, and are rough.", "All of one atom's couplings add up to: Cr1 +158, Cr2 +141, Mn +25.3 meV. The model fades them out between 12 and 24 Å, and each sum is of the faded ones, though the chief couplings are given whole. Couplings that aren't listed change these sums markedly.", "In the model this order is stable against every small turn, so no spiral, canting or other order lies lower.", "Near its ordering temperature its more weakly coupled spins have lost most of their order, which loosens the ties among the rest. So that temperature is from a second Monte Carlo, on a larger sample that is shaped for the stiffness left there. It is only an estimate, and may be the temperature at which the order spreads across one of that sample's layers. Moments this small change their size as they turn, which the model leaves out, so the temperatures may be wrong by a factor of two or more.", "The magnons are from linear spin-wave theory without anisotropy, and the stiffness D of ħω = Dq² is 347 meV Å², the geometric mean of three principal values that run from 300 to 370. That is an exchange stiffness A of 2.7 pJ/m. But the long waves depend too much on distant couplings for that to be given as a value. The higher magnons would be broadened by the electrons' spin flips. The model holds these small moments at a fixed size, so its magnons may be far off.", "The response is on a k-mesh of 648 points, with a smearing of 0.1 eV.", "A metal's distant couplings converge slowly. In our test on 142 metals of up to 16 atoms, by the force theorem, a k-mesh 1.5 times as fine, with the couplings faded out by 36 Å, changed the mean-field temperature by a median 1%. It changed those stiffnesses and magnon speeds that we would give as values by a median 3%, and one in ten by over 14%, and it reversed the order's stability against small turns in 9 of the metals.", "The remaining notes are on the crystal's structure and ground state.", "The magnetic order is undecided, since the lowest states are too close to rank with confidence."]}, "run_times": {"this_property": ["r²SCAN single point (10 atoms, 98 k-points, spin-polarised, light settings): 12 s on 4 vCPUs (AMD EPYC).", "r²SCAN single point with exchange couplings (10 atoms, 648 k-points, spin-polarised): 17 min on 8 vCPUs (Intel Xeon).", "UppASD, classical Heisenberg Monte Carlo temperature scan with the model's ground state and spin waves (5 spins and 4,835 couplings per cell, supercells of some thousands of spins): 10 min on 4 vCPUs (AMD EPYC).", "UppASD, classical Heisenberg Monte Carlo temperature scan on a larger sample (a supercell of some tens of thousands of spins): 15 min on 16 vCPUs (AMD EPYC).", "Together these used 7.0 vCPU-hours."]}}